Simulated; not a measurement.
{"formula": "La6MnTe2", "space_group": "P-62m", "property": "magnetocrystalline anisotropy and orbital moments", "method": {"name": "r²SCAN with spin–orbit coupling, in the projected form, by second variation, summed by tetrahedra", "program": "dft", "known_error": "On 20 ferromagnetic metals in our tests, given their measured structures and orders, it had the measured easy direction for 16 and the anisotropy constant within a factor of two for 10, but another order can reverse its sign. r²SCAN has no unique form for spins that can tilt. On 60 random magnets with small cells, in the DFT code but with smearing, older PAW data and coarser k-meshes, the spin–orbit part in its multicollinear form, which we trust less, differed from the projected form's by a median of 21%, and had the other sign for 6. In the projected form, second variation came within 10% of self-consistent runs for 56 of the 58 of those that had both."}, "notes": ["The anisotropy is for 0 K, and includes the dipolar energy. We haven't tested the orbital moments against measurements.", "An element's sites are numbered as they come in the structure.", "The remaining notes are on the crystal's structure and ground state.", "r²SCAN+rVV10 can give a metal moments that are too large, or that the real one lacks, and can choose the wrong order."], "values": {"anisotropy_constant_MJ_per_m3": 0.041, "anisotropy_energy_meV_per_magnetic_atom": 0.074, "easy_axis": "c", "direction_is_clear_of_the_k_point_error": false, "orbital_moments_μB": {"spins along c": {"La1": -0.004, "La2": -0.01, "Mn": -0.009}, "spins along a": {"La1": -0.009, "La2": -0.016, "Mn": -0.017}}}, "structure": {"cell": {"a": 8.753, "c": 4.321}, "sites": [["La", "3f", 0.4154, 0, 0], ["La", "3g", 0.753, 0, 0.5], ["Mn", "1a", 0, 0, 0], ["Te", "2d", "1/3", "2/3", 0.5]], "relaxed_in": "r²SCAN+rVV10", "starting_structure": "a calculated one from the Alexandria database"}, "ground_state": {"method": "r²SCAN+rVV10", "program": "dft", "energy_above_hull_meV_per_atom": 41, "magnetic_order": "ferrimagnetic"}, "notes_on_the_results": {"notes": ["Spin–orbit coupling is added to the collinear state by second variation. In r²SCAN the spin moments within atomic spheres are La1 −0.22, La2 −0.25, Mn 3.98 μB.", "The easy axis comes out as c. Spins at right angles to it, along a, cost 0.074 meV per magnetic atom more, so K = 0.041 MJ/m³, to within about 0.032 from the k-points and how they are summed. K is too near its error, so which direction is easier isn't settled.", "In meV per magnetic atom, the energy along a less that along c is made of −0.053 from spin–orbit coupling in second variation with smearing, +0.116 from removing the smearing and +0.012 from the dipolar fields between the atoms (without a sample's shape). Half the change in each element's spin–orbit energy is La −0.124, Mn +0.023, Te +0.030. That splits what two elements cause together equally between them, and would add up to the first part if second order were exact. The shares leave out what removing the smearing adds, so they are at best a rough guide to which element causes the anisotropy.", "Orbital moments are means over a site's atoms, projected on orthogonalised (Löwdin) atomic orbitals, in second variation, and positive where parallel to the atom's spin.", "The dipolar part is summed over the spin density of the run without spin–orbit coupling. It leaves out each atom's field on itself, taking an atom to be all the points that lie nearest to it. With touching spheres as the atoms, it would be +0.006 meV per magnetic atom, in place of +0.012.", "In its projected form, r²SCAN sees the spin density only along the direction that is being tested, so a tilt of the spins away from that direction has no exchange field.", "The finest k-mesh has 1,800 points. The directions' energies are summed on it by tetrahedra, which have no smearing but converge more slowly with the k-mesh. The density, the spin and orbital moments and the elements' shares have a Gaussian smearing of 0.1 eV. The PAW data and the cutoff, of 528 eV, are the defaults of the DFT code."]}, "run_times": {"this_property": ["r²SCAN single point (9 atoms, 225 k-points, spin-polarised): 77 s on 4 vCPUs (Intel Xeon).", "NumPy and SciPy, dipolar sum over the spin density: 11 s on 4 vCPUs (Intel Xeon).", "r²SCAN single point with force-theorem magnetic anisotropy, continued from the converged state (9 atoms, 225 k-points, 1,800-point k-mesh for the non-self-consistent bands, spin-polarised): 7.8 min on 4 vCPUs (Intel Xeon).", "Together these used 37 vCPU-minutes."]}}